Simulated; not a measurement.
{"material": "amorphous Zr₀.₇La₀.₃O₁.₈₅ on GaN", "family": "amorphous insulators on GaN and silicon carbide", "design": {"channel": "GaN", "host": "Zr", "guest": "La", "share": 0.3, "nitrogen": 0}, "what": "one periodic stack of amorphous Zr₀.₇La₀.₃O₁.₈₅ and GaN(0001), with two interfaces", "formula": "Ga120La10Zr24H18N120O72", "method": "Quenched from the melt with the learned potential PET-MAD, and partly relaxed in r²SCAN with the channel's inner planes held. The barriers use this stack's line-up, HSE06 edges for the channel, and dielectric-dependent PBE0 edges for the vibrating glass. The channel is two mirrored halves, whose backs are capped with hydrogen and face each other across a gap.", "check_against_measurements": {"summary": "Barriers for holes were compared with 18 photoemission values from three groups, mostly of simple oxides on GaN. A change of insulator within one group's values was 0.63 eV off, against 1.03 eV for predicting no change, but among the metal oxides alone it was hardly better than predicting no change. Barriers for electrons failed the same check (1.6 eV off, no better than no change), and oxynitrides, the interface's own dipole and the other properties are unchecked.", "properties": {"barrier for holes": {"bar": "missed, with an error in a change of 0.63 eV, where 0.5 was allowed and predicting no change gives 1.03", "least_change_taken_as_resolved": "0.65 eV"}}, "failed": {"barrier for electrons": "an error in a change of 1.63 eV, against a bar of 0.50 and 1.60 for predicting no change"}}, "known_limit": "Against 12 measured cases on GaN and SiC, ten of this method's conduction edges were within about 0.8 eV, as often high as low. MgO's was about 3 eV too low, and that of an oxide of Al and Ti 1.5 eV too high. So a change in the barrier for electrons between insulators was no better than predicting none.", "caveats": ["By our own rule, a cell is partly crystallised if its cations' strongest Bragg peak is over half a perfect crystal's. Glassy ones have 0.15 to 0.4 of it, and some lie between.", "The hybrid's gaps of these glasses can miss those of real films by about 2 eV either way. Silica's is 9.9 eV against a measured 8.9 (Afanas'ev and Stesmans, 2000), and MgO's barriers on GaN are 2.3 eV for holes and 0.1 for electrons, against a measured 1.2 and 2.8 (Supardan and colleagues, 2019)."], "against_photoemission": "This very pair wasn't compared. In the check's ZrO₂ on GaN, the insulator's conduction edge over the channel's valence edge is 0.32 eV below one group's measured value, and the barrier for holes is 0.75 eV above one group's measured value. This design may miss by another amount.", "quench_ps": 13.8, "partly_crystallised": false, "strongest_bragg_peak_of_the_cations": 0.314, "barriers_ev": {"electrons": 1.554, "holes": 1.029}, "r2scan_gap_at_one_k_point_ev": 2.317, "largest_force_left_ev_angstrom": 0.098, "structure_from_learned_potential": {"lattice_angstrom": [[9.567, 5.524, 0.0], [-9.567, 5.524, 0.0], [0.0, 0.0, 45.339]], "sites_fractional": [["Ga", 0.0002, 0.5012, 0.6188], ["Ga", 0.1681, 0.8341, 0.6172], ["Ga", 0.0005, 0.0016, 0.6183], ["Ga", 0.1606, 0.3336, 0.6191], ["Ga", 0.3359, 0.6701, 0.6189], ["Ga", 0.332, 0.171, 0.6191], ["Ga", 0.4976, 0.5015, 0.6196], ["Ga", 0.6659, 0.8343, 0.6161], ["Ga", 0.4973, 0.0037, 0.617], ["Ga", 0.6646, 0.3349, 0.6211], ["Ga", 0.829, 0.6668, 0.6178], ["Ga", 0.8246, 0.1596, 0.6199], ["N", 0.167, 0.6672, 0.6043], ["N", 0.3307, 0.0041, 0.6044], ["N", 0.1663, 0.169, 0.6046], ["N", 0.3305, 0.4997, 0.6055], ["N", 0.4996, 0.8374, 0.6038], ["N", 0.4991, 0.3355, 0.6054], ["N", 0.6626, 0.6655, 0.6038], ["N", 0.8345, 0.0006, 0.6043], ["N", 0.6648, 0.1703, 0.6048], ["N", 0.8317, 0.5003, 0.6058], ["N", 0.9994, 0.833, 0.6047], ["N", 0.9918, 0.3297, 0.6054], ["Ga", 0.1667, 0.6664, 0.5614], ["Ga", 0.333, 0.0009, 0.5612], ["Ga", 0.1671, 0.1672, 0.5616], ["Ga", 0.3331, 0.4997, 0.562], ["Ga", 0.4995, 0.8336, 0.561], ["Ga", 0.5003, 0.3337, 0.5621], ["Ga", 0.6659, 0.6659, 0.5611], ["Ga", 0.834, 0.0008, 0.5613], ["Ga", 0.6671, 0.168, 0.5618], ["Ga", 0.8329, 0.4994, 0.5621], ["Ga", 0.9999, 0.8334, 0.5614], ["Ga", 0.9987, 0.3326, 0.562], ["N", 0.0, 0.5, 0.5474], ["N", 0.1667, 0.8333, 0.5474], ["N", 0.0, 0.0, 0.5474], ["N", 0.1667, 0.3333, 0.5474], ["N", 0.3333, 0.6667, 0.5474], ["N", 0.3333, 0.1667, 0.5474], ["N", 0.5, 0.5, 0.5474], ["N", 0.6667, 0.8333, 0.5474], ["N", 0.5, 0.0, 0.5474], ["N", 0.6667, 0.3333, 0.5474], ["N", 0.8333, 0.6667, 0.5474], ["N", 0.8333, 0.1667, 0.5474], ["Ga", 0.0, 0.5, 0.5043], ["Ga", 0.1667, 0.8333, 0.5043], ["Ga", 0.0, 0.0, 0.5043], ["Ga", 0.1667, 0.3333, 0.5043], ["Ga", 0.3333, 0.6667, 0.5043], ["Ga", 0.3333, 0.1667, 0.5043], ["Ga", 0.5, 0.5, 0.5043], ["Ga", 0.6667, 0.8333, 0.5043], ["Ga", 0.5, 0.0, 0.5043], ["Ga", 0.6667, 0.3333, 0.5043], ["Ga", 0.8333, 0.6667, 0.5043], ["Ga", 0.8333, 0.1667, 0.5043], ["N", 0.1667, 0.6667, 0.4902], ["N", 0.3333, 1.0, 0.4902], ["N", 0.1667, 0.1667, 0.4902], ["N", 0.3333, 0.5, 0.4902], ["N", 0.5, 0.8333, 0.4902], ["N", 0.5, 0.3333, 0.4902], ["N", 0.6667, 0.6667, 0.4902], ["N", 0.8333, 1.0, 0.4902], ["N", 0.6667, 0.1667, 0.4902], ["N", 0.8333, 0.5, 0.4902], ["N", 0.0, 0.8333, 0.4902], ["N", 1.0, 0.3333, 0.4902], ["Ga", 0.1667, 0.6667, 0.447], ["Ga", 0.3333, 1.0, 0.447], ["Ga", 0.1667, 0.1667, 0.447], ["Ga", 0.3333, 0.5, 0.447], ["Ga", 0.5, 0.8333, 0.447], ["Ga", 0.5, 0.3333, 0.447], ["Ga", 0.6667, 0.6667, 0.447], ["Ga", 0.8333, 1.0, 0.447], ["Ga", 0.6667, 0.1667, 0.447], ["Ga", 0.8333, 0.5, 0.447], ["Ga", 0.0, 0.8333, 0.447], ["Ga", 1.0, 0.3333, 0.447], ["N", 0.0, 0.5, 0.4329], ["N", 0.1667, 0.8333, 0.4329], ["N", 0.0, 0.0, 0.4329], ["N", 0.1667, 0.3333, 0.4329], ["N", 0.3333, 0.6667, 0.4329], ["N", 0.3333, 0.1667, 0.4329], ["N", 0.5, 0.5, 0.4329], ["N", 0.6667, 0.8333, 0.4329], ["N", 0.5, 0.0, 0.4329], ["N", 0.6667, 0.3333, 0.4329], ["N", 0.8333, 0.6667, 0.4329], ["N", 0.8333, 0.1667, 0.4329], ["Ga", 0.0, 0.5, 0.3897], ["Ga", 0.1667, 0.8333, 0.3897], ["Ga", 0.0, 0.0, 0.3897], ["Ga", 0.1667, 0.3333, 0.3897], ["Ga", 0.3333, 0.6667, 0.3897], ["Ga", 0.3333, 0.1667, 0.3897], ["Ga", 0.5, 0.5, 0.3897], ["Ga", 0.6667, 0.8333, 0.3897], ["Ga", 0.5, 0.0, 0.3897], ["Ga", 0.6667, 0.3333, 0.3897], ["Ga", 0.8333, 0.6667, 0.3897], ["Ga", 0.8333, 0.1667, 0.3897], ["N", 0.1667, 0.6667, 0.3756], ["N", 0.3333, 1.0, 0.3756], ["N", 0.1667, 0.1667, 0.3756], ["N", 0.3333, 0.5, 0.3756], ["N", 0.5, 0.8333, 0.3756], ["N", 0.5, 0.3333, 0.3756], ["N", 0.6667, 0.6667, 0.3756], ["N", 0.8333, 1.0, 0.3756], ["N", 0.6667, 0.1667, 0.3756], ["N", 0.8333, 0.5, 0.3756], ["N", 0.0, 0.8333, 0.3756], ["N", 1.0, 0.3333, 0.3756], ["H", 0.3333, 1.0, 0.3531], ["H", 0.1667, 0.1667, 0.3531], ["H", 0.3333, 0.5, 0.3531], ["H", 0.5, 0.8333, 0.3531], ["H", 0.6667, 0.6667, 0.3531], ["H", 0.6667, 0.1667, 0.3531], ["H", 0.8333, 0.5, 0.3531], ["H", 0.0, 0.8333, 0.3531], ["H", 1.0, 0.3333, 0.3531], ["Ga", 0.0048, 0.4972, 0.9978], ["Ga", 0.1681, 0.8331, 0.0007], ["Ga", 0.0047, 0.9991, 0.0033], ["Ga", 0.1737, 0.3335, 0.9994], ["Ga", 0.338, 0.6672, 0.9988], ["Ga", 0.336, 0.1664, 0.0009], ["Ga", 0.5089, 0.4967, 0.9986], ["Ga", 0.6703, 0.833, 0.0007], ["Ga", 0.5018, 0.9978, 0.0007], ["Ga", 0.6725, 0.3312, 0.0006], ["Ga", 0.8372, 0.6664, 0.0025], ["Ga", 0.8425, 0.1629, 0.0021], ["N", 0.1698, 0.6651, 0.0128], ["N", 0.3358, 0.9992, 0.0146], ["N", 0.1712, 0.1685, 0.015], ["N", 0.3415, 0.5011, 0.0124], ["N", 0.501, 0.8314, 0.0144], ["N", 0.5056, 0.3307, 0.0145], ["N", 0.6686, 0.6649, 0.0142], ["N", 0.8362, 0.9957, 0.0157], ["N", 0.6718, 0.1635, 0.0136], ["N", 0.8396, 0.4988, 0.014], ["N", 0.0029, 0.8316, 0.0158], ["N", 0.0078, 0.3343, 0.0143], ["Ga", 0.167, 0.666, 0.0566], ["Ga", 0.3336, 1.0, 0.0574], ["Ga", 0.1677, 0.1677, 0.0577], ["Ga", 0.3347, 0.5004, 0.0564], ["Ga", 0.4996, 0.8328, 0.0573], ["Ga", 0.5008, 0.3333, 0.0573], ["Ga", 0.6663, 0.6662, 0.0573], ["Ga", 0.8332, 0.9992, 0.0582], ["Ga", 0.667, 0.1661, 0.0572], ["Ga", 0.8347, 0.4996, 0.0572], ["Ga", 0.0006, 0.833, 0.0582], ["Ga", 0.0017, 0.3343, 0.0572], ["N", 0.0, 0.5, 0.0714], ["N", 0.1667, 0.8333, 0.0714], ["N", 0.0, 0.0, 0.0714], ["N", 0.1667, 0.3333, 0.0714], ["N", 0.3333, 0.6667, 0.0714], ["N", 0.3333, 0.1667, 0.0714], ["N", 0.5, 0.5, 0.0714], ["N", 0.6667, 0.8333, 0.0714], ["N", 0.5, 0.0, 0.0714], ["N", 0.6667, 0.3333, 0.0714], ["N", 0.8333, 0.6667, 0.0714], ["N", 0.8333, 0.1667, 0.0714], ["Ga", 0.0, 0.5, 0.1146], ["Ga", 0.1667, 0.8333, 0.1146], ["Ga", 0.0, 0.0, 0.1146], ["Ga", 0.1667, 0.3333, 0.1146], ["Ga", 0.3333, 0.6667, 0.1146], ["Ga", 0.3333, 0.1667, 0.1146], ["Ga", 0.5, 0.5, 0.1146], ["Ga", 0.6667, 0.8333, 0.1146], ["Ga", 0.5, 0.0, 0.1146], ["Ga", 0.6667, 0.3333, 0.1146], ["Ga", 0.8333, 0.6667, 0.1146], ["Ga", 0.8333, 0.1667, 0.1146], ["N", 0.1667, 0.6667, 0.1287], ["N", 0.3333, 1.0, 0.1287], ["N", 0.1667, 0.1667, 0.1287], ["N", 0.3333, 0.5, 0.1287], ["N", 0.5, 0.8333, 0.1287], ["N", 0.5, 0.3333, 0.1287], ["N", 0.6667, 0.6667, 0.1287], ["N", 0.8333, 1.0, 0.1287], ["N", 0.6667, 0.1667, 0.1287], ["N", 0.8333, 0.5, 0.1287], ["N", 0.0, 0.8333, 0.1287], ["N", 1.0, 0.3333, 0.1287], ["Ga", 0.1667, 0.6667, 0.1719], ["Ga", 0.3333, 1.0, 0.1719], ["Ga", 0.1667, 0.1667, 0.1719], ["Ga", 0.3333, 0.5, 0.1719], ["Ga", 0.5, 0.8333, 0.1719], ["Ga", 0.5, 0.3333, 0.1719], ["Ga", 0.6667, 0.6667, 0.1719], ["Ga", 0.8333, 1.0, 0.1719], ["Ga", 0.6667, 0.1667, 0.1719], ["Ga", 0.8333, 0.5, 0.1719], ["Ga", 0.0, 0.8333, 0.1719], ["Ga", 1.0, 0.3333, 0.1719], ["N", 0.0, 0.5, 0.186], ["N", 0.1667, 0.8333, 0.186], ["N", 0.0, 0.0, 0.186], ["N", 0.1667, 0.3333, 0.186], ["N", 0.3333, 0.6667, 0.186], ["N", 0.3333, 0.1667, 0.186], ["N", 0.5, 0.5, 0.186], ["N", 0.6667, 0.8333, 0.186], ["N", 0.5, 0.0, 0.186], ["N", 0.6667, 0.3333, 0.186], ["N", 0.8333, 0.6667, 0.186], ["N", 0.8333, 0.1667, 0.186], ["Ga", 0.0, 0.5, 0.2291], ["Ga", 0.1667, 0.8333, 0.2291], ["Ga", 0.0, 0.0, 0.2291], ["Ga", 0.1667, 0.3333, 0.2291], ["Ga", 0.3333, 0.6667, 0.2291], ["Ga", 0.3333, 0.1667, 0.2291], ["Ga", 0.5, 0.5, 0.2291], ["Ga", 0.6667, 0.8333, 0.2291], ["Ga", 0.5, 0.0, 0.2291], ["Ga", 0.6667, 0.3333, 0.2291], ["Ga", 0.8333, 0.6667, 0.2291], ["Ga", 0.8333, 0.1667, 0.2291], ["N", 0.1667, 0.6667, 0.2433], ["N", 0.3333, 1.0, 0.2433], ["N", 0.1667, 0.1667, 0.2433], ["N", 0.3333, 0.5, 0.2433], ["N", 0.5, 0.8333, 0.2433], ["N", 0.5, 0.3333, 0.2433], ["N", 0.6667, 0.6667, 0.2433], ["N", 0.8333, 1.0, 0.2433], ["N", 0.6667, 0.1667, 0.2433], ["N", 0.8333, 0.5, 0.2433], ["N", 0.0, 0.8333, 0.2433], ["N", 1.0, 0.3333, 0.2433], ["H", 0.3333, 1.0, 0.2658], ["H", 0.1667, 0.1667, 0.2658], ["H", 0.3333, 0.5, 0.2658], ["H", 0.5, 0.8333, 0.2658], ["H", 0.6667, 0.6667, 0.2658], ["H", 0.6667, 0.1667, 0.2658], ["H", 0.8333, 0.5, 0.2658], ["H", 0.0, 0.8333, 0.2658], ["H", 1.0, 0.3333, 0.2658], ["O", 0.3752, 0.4321, 0.7759], ["Zr", 0.7766, 0.9859, 0.8797], ["Zr", 0.5808, 0.8997, 0.8127], ["O", 0.4811, 0.9815, 0.9595], ["Zr", 0.3365, 0.548, 0.8118], ["O", 0.6572, 0.8308, 0.6568], ["O", 0.3772, 0.1583, 0.7834], ["O", 0.1634, 0.5084, 0.7161], ["O", 0.7796, 0.9799, 0.7961], ["Zr", 0.3317, 0.0046, 0.9347], ["O", 0.6499, 0.0202, 0.8495], ["O", 0.722, 0.1066, 0.9088], ["O", 0.5156, 0.5098, 0.6609], ["O", 0.8024, 0.4088, 0.9058], ["Zr", 0.9704, 0.5774, 0.8803], ["Zr", 0.7208, 0.5048, 0.9338], ["O", 0.0868, 0.2201, 0.7715], ["Zr", 0.5168, 0.3532, 0.6879], ["O", 0.0858, 0.7538, 0.8574], ["O", 0.8739, 0.6684, 0.9053], ["O", 0.0076, 0.1785, 0.7148], ["La", 0.573, 0.1684, 0.8739], ["O", 0.3477, 0.4905, 0.91], ["Zr", 0.7773, 0.4305, 0.8162], ["O", 0.161, 0.9986, 0.7073], ["O", 0.0153, 0.0005, 0.9626], ["O", 0.0143, 0.4734, 0.9573], ["O", 0.7012, 0.0846, 0.7173], ["O", 0.1665, 0.4277, 0.8311], ["La", 0.8551, 0.6096, 0.7425], ["O", 0.6364, 0.5231, 0.7128], ["Zr", 0.8271, 0.8149, 0.8115], ["O", 0.8244, 0.6924, 0.6584], ["O", 0.9269, 0.9658, 0.9093], ["O", 0.0316, 0.9642, 0.817], ["O", 0.0159, 0.3167, 0.9139], ["La", 0.2922, 0.767, 0.7557], ["O", 0.5944, 0.8005, 0.8978], ["O", 0.0357, 0.6902, 0.7067], ["O", 0.1181, 0.7952, 0.767], ["O", 0.1571, 0.8517, 0.9603], ["Zr", 0.9875, 0.8384, 0.9347], ["La", 0.8996, 0.31, 0.6932], ["O", 0.3368, 0.1669, 0.9603], ["Zr", 0.191, 0.5025, 0.9288], ["O", 0.6542, 0.4218, 0.778], ["Zr", 0.6622, 0.6873, 0.6862], ["Zr", 0.5151, 0.8349, 0.9347], ["O", 0.6106, 0.8074, 0.7122], ["O", 0.9002, 0.4317, 0.8491], ["O", 0.1566, 0.6174, 0.8967], ["O", 0.3427, 0.684, 0.659], ["Zr", 0.0342, 0.154, 0.9333], ["O", 0.8433, 0.6729, 0.9614], ["Zr", 0.1846, 0.6478, 0.6845], ["La", 0.6246, 0.199, 0.7546], ["O", 0.1774, 0.8386, 0.6591], ["Zr", 0.3835, 0.3334, 0.9271], ["O", 0.8068, 0.3824, 0.7294], ["La", 0.9688, 0.2381, 0.8166], ["La", 0.8131, 0.9682, 0.7416], ["O", 0.3065, 0.3213, 0.7139], ["Zr", 0.0012, 0.825, 0.682], ["Zr", 0.3384, 0.0112, 0.6875], ["O", 0.7799, 0.8309, 0.8557], ["O", 0.0213, 0.5105, 0.6595], ["O", 0.4033, 0.9016, 0.9048], ["O", 0.5782, 0.7165, 0.812], ["O", 0.1311, 0.3079, 0.6589], ["O", 0.1958, 0.1929, 0.9076], ["O", 0.709, 0.3415, 0.9598], ["O", 0.7772, 0.1184, 0.6598], ["Zr", 0.2867, 0.8161, 0.8659], ["O", 0.3352, 0.1811, 0.6616], ["O", 0.8795, 0.1644, 0.9621], ["Zr", 0.6075, 0.9547, 0.6826], ["O", 0.2397, 0.554, 0.7736], ["O", 0.5733, 0.4541, 0.9027], ["O", 0.6561, 0.8424, 0.961], ["O", 0.3445, 0.0074, 0.8546], ["O", 0.5361, 0.4698, 0.9587], ["Zr", 0.1472, 0.1802, 0.6863], ["O", 0.3409, 0.6698, 0.9562], ["O", 0.0215, 0.0012, 0.6591], ["O", 0.9556, 0.1191, 0.86], ["O", 0.1967, 0.3338, 0.9576], ["O", 0.8495, 0.8014, 0.7106], ["O", 0.5927, 0.3179, 0.8342], ["O", 0.3541, 0.8537, 0.7069], ["O", 0.4368, 0.1818, 0.91], ["O", 0.4835, 0.0082, 0.6582], ["O", 0.8723, 0.8206, 0.7681], ["La", 0.1432, 0.0086, 0.7708], ["O", 0.805, 0.2888, 0.7932], ["Zr", 0.8348, 0.2832, 0.9345], ["Zr", 0.2125, 0.3823, 0.746], ["Zr", 0.4698, 0.3478, 0.7992], ["O", 0.4735, 0.1738, 0.7123], ["O", 0.1556, 0.915, 0.9074], ["O", 0.5073, 0.9454, 0.7774], ["O", 0.8037, 0.6255, 0.822], ["La", 0.5776, 0.6126, 0.8687], ["La", 0.1125, 0.0192, 0.8657], ["O", 0.4277, 0.4457, 0.8337], ["O", 0.6527, 0.3396, 0.6618], ["O", 0.371, 0.7484, 0.8332]]}, "structure_after_r2scan": {"lattice_angstrom": [[9.567, 5.524, 0.0], [-9.567, 5.524, 0.0], [0.0, 0.0, 45.339]], "sites_fractional": [["Ga", 0.9996, 0.5026, 0.6185], ["Ga", 0.1666, 0.835, 0.6175], ["Ga", 0.0002, 0.0027, 0.6183], ["Ga", 0.1615, 0.3353, 0.6182], ["Ga", 0.3347, 0.6707, 0.6187], ["Ga", 0.3316, 0.1725, 0.6191], ["Ga", 0.4977, 0.5032, 0.6196], ["Ga", 0.6656, 0.8357, 0.616], ["Ga", 0.4966, 0.0044, 0.6173], ["Ga", 0.6642, 0.3363, 0.6213], ["Ga", 0.8285, 0.6687, 0.6182], ["Ga", 0.8259, 0.1623, 0.6197], ["N", 0.1665, 0.6689, 0.6041], ["N", 0.3304, 0.0051, 0.6046], ["N", 0.1661, 0.1696, 0.6043], ["N", 0.3314, 0.5017, 0.6051], ["N", 0.4989, 0.8386, 0.6038], ["N", 0.499, 0.3369, 0.6054], ["N", 0.6625, 0.667, 0.6038], ["N", 0.8344, 0.0023, 0.6042], ["N", 0.6642, 0.1712, 0.605], ["N", 0.8308, 0.5019, 0.6057], ["N", 0.9987, 0.8341, 0.6045], ["N", 0.9921, 0.3316, 0.605], ["Ga", 0.1667, 0.6667, 0.5615], ["Ga", 0.3329, 0.001, 0.5615], ["Ga", 0.167, 0.1671, 0.5616], ["Ga", 0.3335, 0.5002, 0.562], ["Ga", 0.4994, 0.8338, 0.5612], ["Ga", 0.5003, 0.3339, 0.5623], ["Ga", 0.6659, 0.666, 0.5612], ["Ga", 0.8342, 0.0011, 0.5614], ["Ga", 0.6669, 0.1681, 0.562], ["Ga", 0.8326, 0.4997, 0.5623], ["Ga", 0.9997, 0.8334, 0.5616], ["Ga", 0.9986, 0.3327, 0.5619], ["N", 0.0, 0.5, 0.5474], ["N", 0.1667, 0.8333, 0.5474], ["N", 0.0, 0.0, 0.5474], ["N", 0.1667, 0.3333, 0.5474], ["N", 0.3333, 0.6667, 0.5474], ["N", 0.3333, 0.1667, 0.5474], ["N", 0.5, 0.5, 0.5474], ["N", 0.6667, 0.8333, 0.5474], ["N", 0.5, 0.0, 0.5474], ["N", 0.6667, 0.3333, 0.5474], ["N", 0.8333, 0.6667, 0.5474], ["N", 0.8333, 0.1667, 0.5474], ["Ga", 0.0, 0.5, 0.5043], ["Ga", 0.1667, 0.8333, 0.5043], ["Ga", 0.0, 0.0, 0.5043], ["Ga", 0.1667, 0.3333, 0.5043], ["Ga", 0.3333, 0.6667, 0.5043], ["Ga", 0.3333, 0.1667, 0.5043], ["Ga", 0.5, 0.5, 0.5043], ["Ga", 0.6667, 0.8333, 0.5043], ["Ga", 0.5, 0.0, 0.5043], ["Ga", 0.6667, 0.3333, 0.5043], ["Ga", 0.8333, 0.6667, 0.5043], ["Ga", 0.8333, 0.1667, 0.5043], ["N", 0.1667, 0.6667, 0.4902], ["N", 0.3333, 1.0, 0.4902], ["N", 0.1667, 0.1667, 0.4902], ["N", 0.3333, 0.5, 0.4902], ["N", 0.5, 0.8333, 0.4902], ["N", 0.5, 0.3333, 0.4902], ["N", 0.6667, 0.6667, 0.4902], ["N", 0.8333, 1.0, 0.4902], ["N", 0.6667, 0.1667, 0.4902], ["N", 0.8333, 0.5, 0.4902], ["N", 0.0, 0.8333, 0.4902], ["N", 1.0, 0.3333, 0.4902], ["Ga", 0.1667, 0.6667, 0.447], ["Ga", 0.3333, 1.0, 0.447], ["Ga", 0.1667, 0.1667, 0.447], ["Ga", 0.3333, 0.5, 0.447], ["Ga", 0.5, 0.8333, 0.447], ["Ga", 0.5, 0.3333, 0.447], ["Ga", 0.6667, 0.6667, 0.447], ["Ga", 0.8333, 1.0, 0.447], ["Ga", 0.6667, 0.1667, 0.447], ["Ga", 0.8333, 0.5, 0.447], ["Ga", 0.0, 0.8333, 0.447], ["Ga", 1.0, 0.3333, 0.447], ["N", 0.0, 0.5, 0.4329], ["N", 0.1667, 0.8333, 0.4329], ["N", 0.0, 0.0, 0.4329], ["N", 0.1667, 0.3333, 0.4329], ["N", 0.3333, 0.6667, 0.4329], ["N", 0.3333, 0.1667, 0.4329], ["N", 0.5, 0.5, 0.4329], ["N", 0.6667, 0.8333, 0.4329], ["N", 0.5, 0.0, 0.4329], ["N", 0.6667, 0.3333, 0.4329], ["N", 0.8333, 0.6667, 0.4329], ["N", 0.8333, 0.1667, 0.4329], ["Ga", 0.0, 0.5, 0.3897], ["Ga", 0.1667, 0.8333, 0.3897], ["Ga", 0.0, 0.0, 0.3897], ["Ga", 0.1667, 0.3333, 0.3897], ["Ga", 0.3333, 0.6667, 0.3897], ["Ga", 0.3333, 0.1667, 0.3897], ["Ga", 0.5, 0.5, 0.3897], ["Ga", 0.6667, 0.8333, 0.3897], ["Ga", 0.5, 0.0, 0.3897], ["Ga", 0.6667, 0.3333, 0.3897], ["Ga", 0.8333, 0.6667, 0.3897], ["Ga", 0.8333, 0.1667, 0.3897], ["N", 0.1667, 0.6667, 0.3756], ["N", 0.3333, 1.0, 0.3756], ["N", 0.1667, 0.1667, 0.3756], ["N", 0.3333, 0.5, 0.3756], ["N", 0.5, 0.8333, 0.3756], ["N", 0.5, 0.3333, 0.3756], ["N", 0.6667, 0.6667, 0.3756], ["N", 0.8333, 1.0, 0.3756], ["N", 0.6667, 0.1667, 0.3756], ["N", 0.8333, 0.5, 0.3756], ["N", 0.0, 0.8333, 0.3756], ["N", 1.0, 0.3333, 0.3756], ["H", 0.3333, 1.0, 0.3531], ["H", 0.1667, 0.1667, 0.3531], ["H", 0.3333, 0.5, 0.3531], ["H", 0.5, 0.8333, 0.3531], ["H", 0.6667, 0.6667, 0.3531], ["H", 0.6667, 0.1667, 0.3531], ["H", 0.8333, 0.5, 0.3531], ["H", 0.0, 0.8333, 0.3531], ["H", 1.0, 0.3333, 0.3531], ["Ga", 0.0027, 0.4959, 0.9978], ["Ga", 0.1658, 0.8321, 0.0006], ["Ga", 0.003, 0.9985, 0.0027], ["Ga", 0.171, 0.3314, 0.9989], ["Ga", 0.3358, 0.6658, 0.9986], ["Ga", 0.3345, 0.1655, 0.0007], ["Ga", 0.5063, 0.4955, 0.9984], ["Ga", 0.6685, 0.8324, 0.0006], ["Ga", 0.4994, 0.9973, 0.0007], ["Ga", 0.6708, 0.3305, 0.0005], ["Ga", 0.8347, 0.6651, 0.0024], ["Ga", 0.8403, 0.1621, 0.0019], ["N", 0.1681, 0.6643, 0.0127], ["N", 0.3337, 0.9984, 0.0146], ["N", 0.1696, 0.1675, 0.0148], ["N", 0.339, 0.4995, 0.0122], ["N", 0.499, 0.8306, 0.0143], ["N", 0.5042, 0.33, 0.0144], ["N", 0.6663, 0.6639, 0.0142], ["N", 0.8349, 0.9952, 0.0156], ["N", 0.6702, 0.1628, 0.0136], ["N", 0.8381, 0.4981, 0.014], ["N", 0.0008, 0.8309, 0.0156], ["N", 0.0061, 0.3332, 0.0142], ["Ga", 0.1667, 0.666, 0.0564], ["Ga", 0.3333, 0.9999, 0.0574], ["Ga", 0.1674, 0.1677, 0.0575], ["Ga", 0.3343, 0.5001, 0.0562], ["Ga", 0.4993, 0.8327, 0.0571], ["Ga", 0.5006, 0.3332, 0.0572], ["Ga", 0.6659, 0.6661, 0.0572], ["Ga", 0.8331, 0.9991, 0.058], ["Ga", 0.6669, 0.1661, 0.0571], ["Ga", 0.8346, 0.4996, 0.0571], ["Ga", 0.0003, 0.833, 0.058], ["Ga", 0.0016, 0.3342, 0.057], ["N", 0.0, 0.5, 0.0714], ["N", 0.1667, 0.8333, 0.0714], ["N", 0.0, 0.0, 0.0714], ["N", 0.1667, 0.3333, 0.0714], ["N", 0.3333, 0.6667, 0.0714], ["N", 0.3333, 0.1667, 0.0714], ["N", 0.5, 0.5, 0.0714], ["N", 0.6667, 0.8333, 0.0714], ["N", 0.5, 0.0, 0.0714], ["N", 0.6667, 0.3333, 0.0714], ["N", 0.8333, 0.6667, 0.0714], ["N", 0.8333, 0.1667, 0.0714], ["Ga", 0.0, 0.5, 0.1146], ["Ga", 0.1667, 0.8333, 0.1146], ["Ga", 0.0, 0.0, 0.1146], ["Ga", 0.1667, 0.3333, 0.1146], ["Ga", 0.3333, 0.6667, 0.1146], ["Ga", 0.3333, 0.1667, 0.1146], ["Ga", 0.5, 0.5, 0.1146], ["Ga", 0.6667, 0.8333, 0.1146], ["Ga", 0.5, 0.0, 0.1146], ["Ga", 0.6667, 0.3333, 0.1146], ["Ga", 0.8333, 0.6667, 0.1146], ["Ga", 0.8333, 0.1667, 0.1146], ["N", 0.1667, 0.6667, 0.1287], ["N", 0.3333, 1.0, 0.1287], ["N", 0.1667, 0.1667, 0.1287], ["N", 0.3333, 0.5, 0.1287], ["N", 0.5, 0.8333, 0.1287], ["N", 0.5, 0.3333, 0.1287], ["N", 0.6667, 0.6667, 0.1287], ["N", 0.8333, 1.0, 0.1287], ["N", 0.6667, 0.1667, 0.1287], ["N", 0.8333, 0.5, 0.1287], ["N", 0.0, 0.8333, 0.1287], ["N", 1.0, 0.3333, 0.1287], ["Ga", 0.1667, 0.6667, 0.1719], ["Ga", 0.3333, 1.0, 0.1719], ["Ga", 0.1667, 0.1667, 0.1719], ["Ga", 0.3333, 0.5, 0.1719], ["Ga", 0.5, 0.8333, 0.1719], ["Ga", 0.5, 0.3333, 0.1719], ["Ga", 0.6667, 0.6667, 0.1719], ["Ga", 0.8333, 1.0, 0.1719], ["Ga", 0.6667, 0.1667, 0.1719], ["Ga", 0.8333, 0.5, 0.1719], ["Ga", 0.0, 0.8333, 0.1719], ["Ga", 1.0, 0.3333, 0.1719], ["N", 0.0, 0.5, 0.186], ["N", 0.1667, 0.8333, 0.186], ["N", 0.0, 0.0, 0.186], ["N", 0.1667, 0.3333, 0.186], ["N", 0.3333, 0.6667, 0.186], ["N", 0.3333, 0.1667, 0.186], ["N", 0.5, 0.5, 0.186], ["N", 0.6667, 0.8333, 0.186], ["N", 0.5, 0.0, 0.186], ["N", 0.6667, 0.3333, 0.186], ["N", 0.8333, 0.6667, 0.186], ["N", 0.8333, 0.1667, 0.186], ["Ga", 0.0, 0.5, 0.2291], ["Ga", 0.1667, 0.8333, 0.2291], ["Ga", 0.0, 0.0, 0.2291], ["Ga", 0.1667, 0.3333, 0.2291], ["Ga", 0.3333, 0.6667, 0.2291], ["Ga", 0.3333, 0.1667, 0.2291], ["Ga", 0.5, 0.5, 0.2291], ["Ga", 0.6667, 0.8333, 0.2291], ["Ga", 0.5, 0.0, 0.2291], ["Ga", 0.6667, 0.3333, 0.2291], ["Ga", 0.8333, 0.6667, 0.2291], ["Ga", 0.8333, 0.1667, 0.2291], ["N", 0.1667, 0.6667, 0.2433], ["N", 0.3333, 1.0, 0.2433], ["N", 0.1667, 0.1667, 0.2433], ["N", 0.3333, 0.5, 0.2433], ["N", 0.5, 0.8333, 0.2433], ["N", 0.5, 0.3333, 0.2433], ["N", 0.6667, 0.6667, 0.2433], ["N", 0.8333, 1.0, 0.2433], ["N", 0.6667, 0.1667, 0.2433], ["N", 0.8333, 0.5, 0.2433], ["N", 0.0, 0.8333, 0.2433], ["N", 1.0, 0.3333, 0.2433], ["H", 0.3333, 1.0, 0.2658], ["H", 0.1667, 0.1667, 0.2658], ["H", 0.3333, 0.5, 0.2658], ["H", 0.5, 0.8333, 0.2658], ["H", 0.6667, 0.6667, 0.2658], ["H", 0.6667, 0.1667, 0.2658], ["H", 0.8333, 0.5, 0.2658], ["H", 0.0, 0.8333, 0.2658], ["H", 1.0, 0.3333, 0.2658], ["O", 0.3473, 0.4058, 0.7763], ["Zr", 0.7619, 0.9708, 0.879], ["Zr", 0.5653, 0.8854, 0.8122], ["O", 0.4763, 0.983, 0.9598], ["Zr", 0.3183, 0.532, 0.8103], ["O", 0.6566, 0.8354, 0.6564], ["O", 0.3652, 0.1446, 0.7853], ["O", 0.1553, 0.5077, 0.715], ["O", 0.7649, 0.9722, 0.7957], ["Zr", 0.3242, 0.0004, 0.9344], ["O", 0.6407, 0.0122, 0.8491], ["O", 0.7149, 0.098, 0.9089], ["O", 0.5154, 0.5129, 0.6607], ["O", 0.7904, 0.3996, 0.9057], ["Zr", 0.9631, 0.5696, 0.881], ["Zr", 0.7124, 0.5003, 0.9335], ["O", 0.0599, 0.1978, 0.7702], ["Zr", 0.5166, 0.3581, 0.6882], ["O", 0.0774, 0.7442, 0.8575], ["O", 0.8694, 0.6612, 0.906], ["O", 0.0144, 0.1987, 0.7141], ["La", 0.5657, 0.1648, 0.8729], ["O", 0.3381, 0.483, 0.9094], ["Zr", 0.7692, 0.4244, 0.8144], ["O", 0.1582, 0.0024, 0.707], ["O", 0.0111, 0.9991, 0.9622], ["O", 0.0106, 0.4715, 0.9574], ["O", 0.7012, 0.0928, 0.7173], ["O", 0.1461, 0.4135, 0.8289], ["La", 0.849, 0.6141, 0.7454], ["O", 0.6328, 0.5286, 0.7128], ["Zr", 0.8099, 0.8039, 0.8098], ["O", 0.8227, 0.6973, 0.6583], ["O", 0.9154, 0.9548, 0.9094], ["O", 0.0137, 0.9573, 0.8178], ["O", 0.0078, 0.3132, 0.9138], ["La", 0.2766, 0.7556, 0.7552], ["O", 0.5804, 0.795, 0.8987], ["O", 0.0241, 0.6859, 0.7065], ["O", 0.1016, 0.7847, 0.7664], ["O", 0.1521, 0.8489, 0.9604], ["Zr", 0.98, 0.8327, 0.9348], ["La", 0.8918, 0.3227, 0.694], ["O", 0.3323, 0.1639, 0.9603], ["Zr", 0.1831, 0.4977, 0.9293], ["O", 0.6329, 0.4026, 0.7773], ["Zr", 0.6602, 0.6931, 0.6867], ["Zr", 0.5108, 0.8369, 0.9356], ["O", 0.6089, 0.8157, 0.7115], ["O", 0.8843, 0.4305, 0.8491], ["O", 0.1518, 0.6111, 0.8969], ["O", 0.3363, 0.6833, 0.6585], ["Zr", 0.0226, 0.1464, 0.9323], ["O", 0.8358, 0.6685, 0.9615], ["Zr", 0.1806, 0.6504, 0.6842], ["La", 0.613, 0.1924, 0.7547], ["O", 0.173, 0.8404, 0.6591], ["Zr", 0.374, 0.3257, 0.9273], ["O", 0.7989, 0.3859, 0.7309], ["La", 0.9497, 0.2159, 0.816], ["La", 0.8176, 0.9829, 0.7419], ["O", 0.3027, 0.3233, 0.7134], ["Zr", 0.9972, 0.8264, 0.6831], ["Zr", 0.3346, 0.0132, 0.6876], ["O", 0.752, 0.8086, 0.8545], ["O", 0.017, 0.5135, 0.6589], ["O", 0.3945, 0.8972, 0.9053], ["O", 0.5657, 0.7042, 0.8077], ["O", 0.1387, 0.314, 0.6577], ["O", 0.186, 0.187, 0.9074], ["O", 0.7041, 0.3391, 0.9598], ["O", 0.7813, 0.1261, 0.6597], ["Zr", 0.2786, 0.8078, 0.8665], ["O", 0.3343, 0.1836, 0.6613], ["O", 0.8722, 0.1606, 0.962], ["Zr", 0.6136, 0.9639, 0.682], ["O", 0.2231, 0.54, 0.7719], ["O", 0.5635, 0.4501, 0.9029], ["O", 0.6534, 0.8415, 0.961], ["O", 0.3358, 0.9981, 0.8543], ["O", 0.5288, 0.467, 0.9586], ["Zr", 0.1462, 0.1843, 0.6852], ["O", 0.3368, 0.6673, 0.9563], ["O", 0.0205, 0.0044, 0.6588], ["O", 0.9432, 0.1048, 0.8608], ["O", 0.189, 0.3283, 0.9573], ["O", 0.8463, 0.8104, 0.7104], ["O", 0.5863, 0.3217, 0.8347], ["O", 0.339, 0.8514, 0.7072], ["O", 0.4252, 0.176, 0.9092], ["O", 0.4812, 0.0074, 0.6584], ["O", 0.87, 0.8318, 0.767], ["La", 0.1315, 0.0002, 0.7722], ["O", 0.7914, 0.2775, 0.7935], ["Zr", 0.8254, 0.276, 0.9341], ["Zr", 0.1915, 0.3676, 0.7444], ["Zr", 0.4553, 0.3358, 0.7997], ["O", 0.471, 0.1766, 0.7118], ["O", 0.1473, 0.9081, 0.9075], ["O", 0.4888, 0.932, 0.7779], ["O", 0.8205, 0.6265, 0.8083], ["La", 0.5374, 0.5979, 0.8709], ["La", 0.1045, 0.0104, 0.8656], ["O", 0.4096, 0.4357, 0.8338], ["O", 0.6533, 0.3427, 0.662], ["O", 0.3645, 0.7322, 0.8353]]}, "definitions": "The barrier for holes is the channel's valence edge less the insulator's, and that for electrons is the insulator's conduction edge less the channel's. By our own rule, the glass's valence edge passes over one filled level for every 20 anions, which in oxides usually puts it 0.2 to 0.7 eV under the highest, and with nitrogen can put it further. Its conduction edge passes over up to as many empty levels that are spread over fewer than ten atoms.", "run_times": ["r²SCAN and HSE06 on the channel's crystal (4 atoms): 11 s on 16 vCPUs (Intel Xeon).", "melt, quench and vibrations of the glass with PET-MAD, 6 runs (97 atoms): 1,274 to 2,112 s each on 4 vCPUs (AMD EPYC, Intel Xeon).", "r²SCAN relaxation of the glass in the DFT code, 6 runs (97 atoms): 145 to 419 s each on 16 vCPUs (AMD EPYC).", "levels of the glass in the DFT code, once with HSE06 and twice with dielectric-dependent PBE0, 6 runs (97 atoms): 240 to 477 s each on 16 vCPUs (AMD EPYC, Intel Xeon).", "melt and quench of the insulator on the channel with PET-MAD, 10 runs (274 atoms): 848 to 3,714 s each on 16 vCPUs (AMD EPYC).", "r²SCAN relaxation of the stack in the DFT code, 10 runs (364 atoms): 398 to 712 s each on 16 vCPUs (Intel Xeon)."]}